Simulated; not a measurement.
{"material": "amorphous CaSiO₃ on GaN", "family": "amorphous insulators on GaN and silicon carbide", "design": {"channel": "GaN", "host": "Si", "guest": "Ca", "share": 0.5, "nitrogen": 0}, "what": "one cell of amorphous CaSiO₃", "formula": "Ca23O69Si23", "method": "Quenched from the melt with the learned potential PET-MAD, which also gave the vibrations, and relaxed with its cell in r²SCAN (our DFT code). The gap with vibrations is from one snapshot, so its difference from the gap at rest is noisy. A gap is at Γ. It passes over one filled level for every 20 anions, and up to as many empty ones that are spread over fewer than ten atoms. The optical permittivity is from r²SCAN in VASP.", "check_against_measurements": {"summary": "Barriers for holes were compared with 18 photoemission values from three groups, mostly of simple oxides on GaN. A change of insulator within one group's values was 0.63 eV off, against 1.03 eV for predicting no change, but among the metal oxides alone it was hardly better than predicting no change. Barriers for electrons failed the same check (1.6 eV off, no better than no change), and oxynitrides, the interface's own dipole and the other properties are unchecked.", "properties": {"barrier for holes": {"bar": "missed, with an error in a change of 0.63 eV, where 0.5 was allowed and predicting no change gives 1.03", "least_change_taken_as_resolved": "0.65 eV"}}, "failed": {"barrier for electrons": "an error in a change of 1.63 eV, against a bar of 0.50 and 1.60 for predicting no change"}}, "known_limit": "Against 12 measured cases on GaN and SiC, ten of this method's conduction edges were within about 0.8 eV, as often high as low. MgO's was about 3 eV too low, and that of an oxide of Al and Ti 1.5 eV too high. So a change in the barrier for electrons between insulators was no better than predicting none.", "caveats": ["By our own rule, a cell is partly crystallised if its cations' strongest Bragg peak is over half a perfect crystal's. Glassy ones have 0.15 to 0.4 of it, and some lie between.", "The hybrid's gaps of these glasses can miss those of real films by about 2 eV either way. Silica's is 9.9 eV against a measured 8.9 (Afanas'ev and Stesmans, 2000), and MgO's barriers on GaN are 2.3 eV for holes and 0.1 for electrons, against a measured 1.2 and 2.8 (Supardan and colleagues, 2019)."], "quench_ps": 13.8, "partly_crystallised": false, "density_g_cm3": 2.705, "optical_permittivity_zz": 2.606, "gap_ev": {"r2scan": 4.003, "hse06": 4.981, "dielectric_dependent_pbe0": 6.919, "dielectric_dependent_pbe0_with_vibrations": 6.502}, "cations": {"Ca": {"anions_around": 6.174, "median_bond_angstrom": 2.414}, "Si": {"anions_around": 4.0, "median_bond_angstrom": 1.632}}, "largest_force_left_ev_angstrom": 0.09, "structure_from_learned_potential": {"lattice_angstrom": [[11.916, 0.0, 0.0], [0.0, 11.916, 0.0], [0.0, 0.0, 11.916]], "sites_fractional": [["O", 0.9764, 0.0414, 0.3697], ["O", 0.6737, 0.2127, 0.6379], ["O", 0.673, 0.6418, 0.4408], ["O", 0.5853, 0.0558, 0.7673], ["Ca", 0.9484, 0.4296, 0.8729], ["Ca", 0.2782, 0.8561, 0.8819], ["Ca", 0.3639, 0.2883, 0.7749], ["Ca", 0.2648, 0.1301, 0.5404], ["O", 0.0897, 0.056, 0.5719], ["Si", 0.5674, 0.6384, 0.535], ["O", 0.912, 0.2546, 0.3434], ["Si", 0.0273, 0.9884, 0.9159], ["Si", 0.2965, 0.5584, 0.2336], ["O", 0.7353, 0.5137, 0.061], ["Ca", 0.5643, 0.7399, 0.0009], ["Si", 0.8708, 0.1862, 0.8494], ["Ca", 0.5243, 0.2604, 0.5217], ["O", 0.056, 0.8626, 0.4575], ["O", 0.2288, 0.6555, 0.3028], ["Ca", 0.261, 0.1324, 0.9656], ["O", 0.3311, 0.2539, 0.4191], ["Ca", 0.2731, 0.4068, 0.5543], ["O", 0.9891, 0.8631, 0.9321], ["Ca", 0.548, 0.0077, 0.9714], ["O", 0.026, 0.0643, 0.0328], ["O", 0.2152, 0.5715, 0.6798], ["Ca", 0.601, 0.5206, 0.2396], ["Si", 0.4631, 0.2632, 0.0933], ["O", 0.3709, 0.2611, 0.2043], ["O", 0.4248, 0.864, 0.0288], ["O", 0.9349, 0.0632, 0.8348], ["O", 0.2431, 0.5324, 0.1124], ["O", 0.1479, 0.0053, 0.8565], ["Ca", 0.8524, 0.8004, 0.027], ["O", 0.9941, 0.5584, 0.7448], ["O", 0.76, 0.0988, 0.3299], ["O", 0.8569, 0.382, 0.1738], ["O", 0.3609, 0.4972, 0.8283], ["O", 0.6159, 0.9265, 0.2871], ["Si", 0.0201, 0.2022, 0.0275], ["Si", 0.4546, 0.0275, 0.7259], ["Si", 0.7214, 0.5133, 0.4809], ["O", 0.0777, 0.4602, 0.5551], ["Si", 0.8972, 0.7188, 0.2654], ["O", 0.0596, 0.6754, 0.5631], ["O", 0.4272, 0.5901, 0.2091], ["O", 0.3835, 0.0326, 0.8428], ["O", 0.5394, 0.3736, 0.1185], ["Si", 0.3783, 0.3357, 0.321], ["O", 0.8965, 0.239, 0.9739], ["Si", 0.2948, 0.6078, 0.7886], ["Ca", 0.6487, 0.2611, 0.2566], ["Si", 0.9661, 0.33, 0.2423], ["O", 0.5865, 0.7156, 0.6494], ["O", 0.5525, 0.8288, 0.84], ["O", 0.04, 0.4265, 0.2898], ["O", 0.1981, 0.0111, 0.3843], ["O", 0.7617, 0.4866, 0.8311], ["Si", 0.8782, 0.1322, 0.3952], ["Ca", 0.77, 0.0258, 0.6299], ["O", 0.6088, 0.7245, 0.1977], ["Si", 0.7058, 0.5579, 0.9321], ["O", 0.7528, 0.6859, 0.9201], ["Ca", 0.551, 0.4583, 0.7519], ["O", 0.5388, 0.1518, 0.1026], ["O", 0.5476, 0.1219, 0.3659], ["O", 0.0295, 0.2469, 0.154], ["O", 0.6132, 0.5115, 0.5758], ["Si", 0.0816, 0.5639, 0.6434], ["O", 0.8079, 0.8184, 0.2366], ["O", 0.1086, 0.2468, 0.9367], ["O", 0.3526, 0.8818, 0.25], ["Si", 0.0803, 0.9998, 0.4511], ["Ca", 0.0862, 0.1556, 0.7325], ["O", 0.4211, 0.123, 0.6384], ["O", 0.4465, 0.9024, 0.6668], ["Ca", 0.4035, 0.4813, 0.0131], ["O", 0.9274, 0.7042, 0.398], ["O", 0.843, 0.5994, 0.2252], ["O", 0.9225, 0.2693, 0.7556], ["O", 0.0061, 0.7446, 0.1915], ["Ca", 0.4568, 0.7467, 0.3183], ["Ca", 0.3656, 0.0796, 0.2846], ["Si", 0.3279, 0.9005, 0.1166], ["Ca", 0.91, 0.3391, 0.5653], ["Ca", 0.0822, 0.5631, 0.3896], ["Ca", 0.1625, 0.8344, 0.2759], ["O", 0.3813, 0.2821, 0.9861], ["O", 0.3094, 0.035, 0.1084], ["O", 0.3843, 0.7089, 0.7487], ["Si", 0.6451, 0.0282, 0.3779], ["Ca", 0.8209, 0.6447, 0.7109], ["O", 0.8794, 0.8046, 0.6031], ["O", 0.5694, 0.5598, 0.9282], ["Si", 0.6759, 0.8415, 0.1996], ["O", 0.8671, 0.1522, 0.5266], ["O", 0.2136, 0.2611, 0.6632], ["O", 0.5522, 0.2791, 0.8194], ["O", 0.7165, 0.4248, 0.3816], ["O", 0.2211, 0.671, 0.882], ["Ca", 0.1219, 0.6611, 0.0459], ["Si", 0.632, 0.1903, 0.7626], ["O", 0.2953, 0.4471, 0.3213], ["O", 0.5065, 0.3673, 0.347], ["O", 0.4504, 0.6584, 0.4802], ["Si", 0.9713, 0.77, 0.5148], ["O", 0.2153, 0.8315, 0.082], ["O", 0.6825, 0.8891, 0.0719], ["Si", 0.8585, 0.5091, 0.122], ["Si", 0.4963, 0.7881, 0.7271], ["O", 0.4327, 0.3771, 0.6314], ["O", 0.6683, 0.9753, 0.4961], ["O", 0.9561, 0.5387, 0.0348], ["O", 0.8315, 0.5133, 0.5579], ["O", 0.7404, 0.1603, 0.844]]}, "structure_after_r2scan": {"lattice_angstrom": [[12.022, -0.03, 0.214], [-0.03, 11.748, 0.104], [0.214, 0.104, 11.618]], "sites_fractional": [["O", 0.9822, 0.025, 0.3686], ["O", 0.6808, 0.2436, 0.6423], ["O", 0.6522, 0.5918, 0.4079], ["O", 0.5845, 0.0532, 0.747], ["Ca", 0.9478, 0.412, 0.8814], ["Ca", 0.2887, 0.8687, 0.8627], ["Ca", 0.3661, 0.2966, 0.7883], ["Ca", 0.2645, 0.1553, 0.5387], ["O", 0.0896, 0.0864, 0.5636], ["Si", 0.5516, 0.6078, 0.5134], ["O", 0.885, 0.2266, 0.3641], ["Si", 0.0371, 0.972, 0.9027], ["Si", 0.2679, 0.5772, 0.244], ["O", 0.7397, 0.5198, 0.0842], ["Ca", 0.6, 0.7881, 0.9503], ["Si", 0.8682, 0.1614, 0.8467], ["Ca", 0.532, 0.2735, 0.519], ["O", 0.0764, 0.8712, 0.4863], ["O", 0.1894, 0.654, 0.3287], ["Ca", 0.2527, 0.1082, 0.9899], ["O", 0.3513, 0.2767, 0.4274], ["Ca", 0.3021, 0.4364, 0.5516], ["O", 0.0121, 0.84, 0.9171], ["Ca", 0.5315, 0.1041, 0.9751], ["O", 0.0145, 0.034, 0.0314], ["O", 0.231, 0.5912, 0.6774], ["Ca", 0.5656, 0.537, 0.206], ["Si", 0.4446, 0.3006, 0.0874], ["O", 0.3608, 0.2642, 0.2036], ["O", 0.4214, 0.8181, 0.0087], ["O", 0.9378, 0.0418, 0.8296], ["O", 0.2154, 0.5751, 0.1176], ["O", 0.1537, 0.0101, 0.8438], ["Ca", 0.8662, 0.8493, 0.042], ["O", 0.0185, 0.5515, 0.7675], ["O", 0.7614, 0.0526, 0.3336], ["O", 0.8463, 0.3704, 0.1986], ["O", 0.3669, 0.4985, 0.8393], ["O", 0.5983, 0.9114, 0.2982], ["Si", 0.0026, 0.1748, 0.0358], ["Si", 0.4523, 0.0338, 0.7177], ["Si", 0.7222, 0.4981, 0.4898], ["O", 0.1037, 0.4632, 0.5639], ["Si", 0.8991, 0.7245, 0.2635], ["O", 0.0442, 0.6716, 0.579], ["O", 0.3943, 0.6248, 0.2194], ["O", 0.3857, 0.0463, 0.8406], ["O", 0.4607, 0.435, 0.0824], ["Si", 0.3794, 0.3506, 0.3119], ["O", 0.8825, 0.2078, 0.9781], ["Si", 0.3151, 0.6106, 0.7834], ["Ca", 0.6616, 0.2635, 0.265], ["Si", 0.9508, 0.3019, 0.2615], ["O", 0.5442, 0.7425, 0.55], ["O", 0.6201, 0.806, 0.751], ["O", 0.0358, 0.3865, 0.3094], ["O", 0.2054, 0.0212, 0.3776], ["O", 0.7757, 0.5021, 0.8498], ["Si", 0.8688, 0.0917, 0.4063], ["Ca", 0.7484, 0.9493, 0.6474], ["O", 0.5926, 0.7284, 0.183], ["Si", 0.7231, 0.58, 0.9527], ["O", 0.7813, 0.7053, 0.9494], ["Ca", 0.5611, 0.459, 0.7815], ["O", 0.5608, 0.2326, 0.109], ["O", 0.556, 0.1224, 0.3623], ["O", 0.9981, 0.2101, 0.1683], ["O", 0.6341, 0.538, 0.6037], ["Si", 0.0982, 0.5638, 0.6534], ["O", 0.7922, 0.8045, 0.2386], ["O", 0.0967, 0.2298, 0.9514], ["O", 0.3494, 0.8704, 0.2412], ["Si", 0.0899, 0.0086, 0.4532], ["Ca", 0.0921, 0.1724, 0.7367], ["O", 0.4238, 0.1231, 0.6201], ["O", 0.4311, 0.8998, 0.6815], ["Ca", 0.384, 0.596, 0.0176], ["O", 0.9405, 0.7311, 0.3948], ["O", 0.8725, 0.5881, 0.2489], ["O", 0.9157, 0.2575, 0.7575], ["O", 0.9941, 0.7648, 0.1702], ["Ca", 0.4543, 0.7531, 0.337], ["Ca", 0.3829, 0.0772, 0.284], ["Si", 0.3541, 0.8959, 0.1026], ["Ca", 0.8464, 0.2898, 0.5654], ["Ca", 0.0377, 0.541, 0.4049], ["Ca", 0.1591, 0.8374, 0.2637], ["O", 0.3805, 0.2441, 0.9827], ["O", 0.3978, 0.0282, 0.0957], ["O", 0.4241, 0.6897, 0.7372], ["Si", 0.6353, 0.0138, 0.3869], ["Ca", 0.8469, 0.6322, 0.7066], ["O", 0.8763, 0.808, 0.6045], ["O", 0.5902, 0.5947, 0.9397], ["Si", 0.6648, 0.8403, 0.1968], ["O", 0.8446, 0.0932, 0.5412], ["O", 0.2271, 0.2745, 0.6759], ["O", 0.5613, 0.2597, 0.8381], ["O", 0.7067, 0.3718, 0.4443], ["O", 0.2483, 0.6821, 0.8808], ["Ca", 0.0922, 0.6636, 0.0094], ["Si", 0.6392, 0.1837, 0.758], ["O", 0.2874, 0.4525, 0.3111], ["O", 0.5112, 0.3802, 0.3142], ["O", 0.4339, 0.5786, 0.4686], ["Si", 0.9797, 0.7789, 0.5214], ["O", 0.2253, 0.8975, 0.0618], ["O", 0.6857, 0.911, 0.077], ["Si", 0.8618, 0.4994, 0.141], ["Si", 0.5107, 0.7861, 0.6801], ["O", 0.4553, 0.388, 0.6445], ["O", 0.633, 0.9655, 0.5132], ["O", 0.9584, 0.5137, 0.0447], ["O", 0.8446, 0.5175, 0.5365], ["O", 0.7405, 0.1296, 0.835]]}, "run_times": ["r²SCAN and HSE06 on the channel's crystal in our DFT code (4 atoms): 11 s on 16 vCPUs (Intel Xeon).", "melt, quench and vibrations of the glass with PET-MAD, 6 runs (115 atoms): 2,171 to 2,565 s each on 4 vCPUs (AMD EPYC).", "r²SCAN relaxation of the glass in our DFT code, 6 runs (115 atoms): 167 to 772 s each on 16 vCPUs (AMD EPYC, Intel Xeon).", "levels of the glass in our DFT code, once with HSE06 and twice with dielectric-dependent PBE0, 6 runs (115 atoms): 275 to 864 s each on 16 vCPUs (AMD EPYC, Intel Xeon).", "melt and quench of the insulator on the channel with PET-MAD, 10 runs (297 atoms): 1,211 to 1,948 s each on 16 vCPUs (AMD EPYC).", "r²SCAN relaxation of the stack in our DFT code, 10 runs (387 atoms): 378 to 1,116 s each on 16 vCPUs (AMD EPYC, Intel Xeon)."]}